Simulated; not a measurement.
{"formula": "Ba8Bi4O17", "space_group": "Cm", "property": "refractive index and optical absorption", "method": {"name": "r²SCAN by independent particles, moved to HSE06's gap, without excitons, local fields, phonons or spin–orbit coupling", "program": "dft", "known_error": "In our tests on 54 crystals with direct gaps over 1.2 eV, it missed the refractive index measured below the gap by 3% on average, while Abbe numbers were about a quarter too high, and absorption near the edge was often only half the measured."}, "notes": ["If p, d or f levels of Bi form a band edge, spin–orbit coupling mixes them, which can brighten a weak or forbidden transition, though not one that parity forbids, and can shrink the spread between polarisations.", "The onsets share the error of HSE06's gap. In our tests on 150 semiconductors to which it gave 1 to 4 eV, HSE06 missed the measured gap by 0.3 eV on average, and was up to about 1 eV too narrow in ionic ones.", "Coordinates of k are in the reciprocal axes of the conventional cell.", "The remaining notes are on the crystal's structure and ground state.", "The gap in r²SCAN is typically 20 to 30% too narrow, by our tests."], "caution": "The crystal's structure or ground state is in some doubt; see the notes after the results.", "structure": {"cell": {"a": 19.806, "b": 8.801, "c": 6.284, "beta": 107.24}, "sites": [["Ba", "2a", 0, 0, 0], ["Ba", "2a", 0.3643, 0, 0.3025], ["Ba", "4b", 0.0204, 0.2381, 0.5123], ["Ba", "4b", 0.1906, 0.2364, 0.1719], ["Ba", "4b", 0.3287, 0.2563, 0.7841], ["Bi", "2a", 0.1789, 0, 0.654], ["Bi", "2a", 0.514, 0, 0.0137], ["Bi", "2a", 0.6747, 0, 0.6546], ["Bi", "2a", 0.8414, 0, 0.3322], ["O", "2a", 0.1116, 0, 0.3262], ["O", "2a", 0.0905, 0, 0.7783], ["O", "2a", 0.2663, 0, 0.5264], ["O", "2a", 0.25, 0, 0.9778], ["O", "2a", 0.459, 0, 0.6762], ["O", "2a", 0.5703, 0, 0.3655], ["O", "2a", 0.6081, 0, 0.94], ["O", "2a", 0.7398, 0, 0.4316], ["O", "2a", 0.7791, 0, 0.984], ["O", "2a", 0.8899, 0, 0.6787], ["O", "2a", 0.9431, 0, 0.3054], ["O", "4b", 0.1758, 0.2428, 0.6555], ["O", "4b", 0.331, 0.2674, 0.3358], ["O", "4b", 0.4658, 0.1976, 0.0674]], "relaxed_in": "r²SCAN", "starting_structure": "a calculated one from the Materials Project"}, "values": {"refractive_index_at_long_wavelengths": 2.19, "electronic_permittivity": 4.8, "refractive_index_at_589_nm": 2.46, "refractive_index_at_589_nm_by_polarisation": {"along b": 2.34, "at 16° from c": 2.56, "at 33° from a": 2.54}, "birefringence_at_long_wavelengths": 0.064, "birefringence_at_589_nm": 0.217, "abbe_number": null, "onset_of_direct_absorption_at_1_per_μm_eV": 1.91, "onset_above_band_gap_eV": 0.01, "onset_of_direct_absorption_at_10_per_μm_eV": 2.4, "direct_absorption_at_589_nm_per_μm": 6.5, "efficiency_of_an_ideal_solar_cell_0.5_μm_thick_by_direct_absorption_percent": 22.8}, "ground_state": {"method": "r²SCAN", "program": "dft", "energy_above_hull_meV_per_atom": 10, "magnetic_order": "none"}, "notes_on_the_results": {"notes": ["Every transition is moved up by 0.59 eV, which makes the least direct gap 1.90 eV, as in HSE06. That is also its band gap.", "The transition across r²SCAN's least direct gap, at the zone-boundary point k = (0, 0, 0.5), is weak: its Kane energy 2|p|²/m is 0.55 eV, as a mean over polarisations. No transition at that point up to 3.0 eV higher has a mean Kane energy of 1 eV.", "Some polarisation reaches 1 per μm at 1.90 eV, and at 2.55 eV all of them do, a spread of 0.65 eV. The first polarisation lies at 7° from c and the last along b, 90° apart.", "Up to 9 eV, the mean ε₂, smoothed, has peaks of 1.9 at 2.5 eV, 2.8 at 4.2 eV and 5.7 at 6.8 eV.", "Light of 589 nm lies above the direct gap, so the index there is the real part of a complex one, which we haven't tested and which can change fast with the wavelength. The mean index doesn't rise from 656 nm to 486, where it is 2.52 and 2.24, so it has no Abbe number.", "Sunlight (AM1.5G) offers 16.9 mA/cm² above the band gap of 1.90 eV, of which a film 500 nm thick on a mirror, with no reflection at its front, absorbs 15.4. With only the radiative loss of a perfect absorber with that gap, a film's efficiency would be 22.8%.", "The remaining notes are on the crystal's structure and ground state.", "The crystal's relaxation moved far from the starting structure."]}, "run_times": {"this_property": ["HSE06 single point with band energies (29 atoms, 32 k-points, bands at 3 k-points): 64 s on 32 vCPUs (AMD EPYC).", "r²SCAN single point with independent-particle optics, 2 runs (29 atoms, 48 k-points): 51 s (1 k-point for the optics, 80 empty bands) and 13 min (144 empty bands) on 16 vCPUs (AMD EPYC).", "Together these used 4.4 vCPU-hours."]}}